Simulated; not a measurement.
{"formula": "Yb", "space_group": "Im-3m", "property": "orbital make-up of the electronic states", "method": {"name": "r²SCAN, with Löwdin's projections of the states", "program": "our DFT code", "known_error": "In our tests on 61 crystals, our DFT code and VASP agreed within 0.05 eV on a centre and 1 point on a share nine times in ten, but another choice of orbitals often changes a share by 10 to 60% of itself, and typically moves a centre by 0.1 eV, or by 0.3 for an early metal's d and 0.7 for a metal's p."}, "notes": ["Our DFT code projects the states on free atoms' orbitals, made orthogonal by Löwdin's method, and our own script averages over energy, so counts and shares are approximate.", "A shell's centre is the mean energy of the middle 80% of its filled states, over all its element's atoms, and its marks are the means around their 10% and 90% points. Its count includes its share of the bonds, so a formally empty shell has one too.", "Energies are from the Fermi level, and states are counted down to −12 eV, or −17 for Yb 5d. A shell may have gaps between its marks, so its centre is a mean and needn't be a level. Weight in a distant band can pull a mark far out, and the centre too.", "Densities of states are of both spins, and are converged to about 5%, except beside narrow peaks and in dips. Those at the Fermi level are averaged over about 0.1 eV, so beside a steep edge they take in its tail.", "The rest of the states lies in shells that aren't named, such as most elements' outer s, or in no orbital, as between the atoms. Most metals' empty p shells aren't projected on, so their neighbours' counts and shares take in part of that weight.", "The d shell of Yb is wide enough to take in part of the neighbours' states, so its weight in the filled states and at the Fermi level can be too high.", "These states are calculated without spin–orbit coupling, which would split Yb 4f.", "The remaining notes are on the crystal's structure and ground state.", "r²SCAN binds trivalent Yb too weakly, by about 0.6 eV for each Yb atom beyond its usual error, and divalent YbCl₂ by 0.4, in our tests against measurement. It also puts Yb's filled 4f levels too high, which narrows the gap of a compound of divalent Yb or closes it."], "structure": {"cell": {"a": 4.071}, "sites": [["Yb", "2a", 0, 0, 0]], "relaxed_in": "r²SCAN", "starting_structure": "a calculated one from the Materials Project"}, "values": {"filled_shells": {"Yb 5d": {"electrons_per_atom": 1.5, "centre_eV": -1.16, "lower_mark_eV": -2.8, "upper_mark_eV": -0.3}, "Yb 4f": {"electrons_per_atom": 13.8, "centre_eV": -0.35, "lower_mark_eV": -0.4, "upper_mark_eV": -0.3}}, "states_at_the_fermi_level_per_eV_per_atom": 0.96, "mean_states_per_eV_per_atom_in_ranges_from_the_fermi_level": {"−1.5 to 0 eV": 9.96, "−0.3 to 0 eV": null, "0 to 0.3 eV": 0.77, "0 to 1.5 eV": 1.4}, "shares_at_the_fermi_level_percent": {"Yb 5d": 50, "Yb 4f": 46, "the rest": 3}, "states_at_the_fermi_level_per_eV_per_atom_of_its_element": {"Yb 5d": 0.48, "Yb 4f": 0.44}}, "ground_state": {"method": "r²SCAN", "program": "our DFT code", "energy_above_hull_meV_per_atom": 0, "magnetic_order": "none"}, "notes_on_the_results": {"notes": ["No value is given for the mean density of states from −0.3 to 0 eV, since the k-mesh may be too coarse for it.", "Within 1.5 eV of the Fermi level the density of states, per eV and atom and averaged over about 0.1 eV, is highest (57.65) at −0.35 eV. It stays above half of that from −0.47 to −0.23 eV. Within 1.5 eV of the Fermi level it is lowest (0.72) at −1.20 eV."]}, "run_times": {"this_property": ["Our DFT code, r²SCAN single point with density of states (1 atom, 12×12×12 k-mesh, 23×23×23 k-mesh for the density of states): 7 s on 4 vCPUs (AMD EPYC)."]}}